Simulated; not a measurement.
{"formula": "C32H30Mn2N2O10", "space_group": "P-1", "property": "magnetic ordering temperature, exchange couplings and magnons", "method": {"name": "r²SCAN+rVV10 fit to collinear orders' energies, with a classical Monte Carlo", "program": "The DFT code and UppASD 6.0.2", "known_error": "On insulators in our tests, it came within a quarter of the measured ordering temperature for 8 of 17, and was mostly too high."}, "notes": ["The couplings are from the energies of collinear orders, with the relaxed crystal held. 14 runs were made, in cells of up to 152 atoms. The k-meshes have 12 to 18 points.", "The Curie–Weiss temperature is much rougher than an ordering temperature, and can have the wrong sign where couplings compete.", "A coupling's neighbours are the number of such pairs that an atom of its first site has, on average.", "With the same couplings, quantum spins S would have mean-field and Curie–Weiss temperatures (S + 1)/S times as large as these classical ones.", "For Cr, Mn, Fe and Ni, r²SCAN's couplings are about 1.2 to 2.2 times too strong (judging by Alaei et al., arXiv:2504.15764). Classical spins order too low, which partly hides that in the temperature.", "The remaining notes are on the crystal's structure and ground state.", "Without a U, the gap in r²SCAN+rVV10 of a compound with moments on an open d shell can be several times too narrow.", "r²SCAN+rVV10 can choose the wrong magnetic order, or give one to a crystal that really has none."], "caution": "Some of these results are doubtful; see the notes after them.", "structure": {"cell": {"a": 7.583, "b": 8.044, "c": 13.538, "alpha": 77.2, "beta": 74.75, "gamma": 63.5}, "sites": [["N", "2i", 0.0095, 0.1389, 0.3007], ["H", "2i", 0.0782, 0.4601, 0.5956], ["H", "2i", 0.1258, 0.3643, 0.937], ["H", "2i", 0.148, 0.9077, 0.7853], ["H", "2i", 0.1176, 0.0342, 0.0594], ["H", "2i", 0.1915, 0.3865, 0.7458], ["H", "2i", 0.1765, 0.4773, 0.4075], ["H", "2i", 0.2017, 0.6315, 0.9627], ["H", "2i", 0.1923, 0.1801, 0.3734], ["H", "2i", 0.3485, 0.7401, 0.3006], ["H", "2i", 0.3798, 0.9516, 0.9444], ["H", "2i", 0.4491, 0.6226, 0.0539], ["H", "2i", 0.4013, 0.1573, 0.568], ["H", "2i", 0.4706, 0.131, 0.2258], ["H", "2i", 0.4544, 0.3179, 0.5845], ["H", "2i", 0.4658, 0.348, 0.8052], ["Mn", "2i", 0.241, 0.8323, 0.5637], ["C", "2i", -0.0078, 0.0994, 0.2132], ["C", "2i", 0.0143, 0.3719, 0.8977], ["C", "2i", 0.0172, 0.2368, 0.5751], ["C", "2i", 0.0522, 0.3821, 0.7908], ["C", "2i", 0.0446, 0.585, 0.3781], ["C", "2i", 0.0888, 0.6079, 0.2615], ["C", "2i", 0.1418, 0.0671, 0.1267], ["C", "2i", 0.1687, 0.6258, 0.0462], ["C", "2i", 0.18, 0.1495, 0.3021], ["C", "2i", 0.2702, 0.6132, 0.2045], ["C", "2i", 0.3082, 0.6192, 0.0976], ["C", "2i", 0.3225, 0.0738, 0.1285], ["C", "2i", 0.3376, 0.1194, 0.2188], ["C", "2i", 0.4188, 0.6231, 0.2547], ["C", "2i", 0.4681, 0.5495, 0.6772], ["C", "2i", 0.4935, 0.0308, 0.0438], ["O", "2i", 0.1074, 0.7788, 0.4632], ["O", "2i", 0.1931, 0.1104, 0.5779], ["O", "2i", 0.378, 0.5276, 0.6169], ["O", "2i", 0.4559, 0.708, 0.6821], ["O", "2i", 0.487, 0.8085, 0.438]], "relaxed_in": "r²SCAN+rVV10", "starting_structure": "a measured one from the Crystallography Open Database"}, "values": {"neel_temperature_K": 1.1, "mean_field_temperature_K": 4.8, "curie_weiss_temperature_K": -4.8, "model_keeps_the_order": true, "magnon_bandwidth_meV": 0.46, "fastest_magnon_speed_km_per_s": 0.25, "mean_spins_with_what_they_induce_μB": {"Mn": 5.0}, "chief_couplings": [{"pair": "Mn–Mn", "distance_Å": 4.01, "neighbours": 1, "spins": "opposed", "J_meV": -0.85}, {"pair": "Mn–Mn", "distance_Å": 5.36, "neighbours": 1, "spins": "opposed", "J_meV": -0.26}, {"pair": "Mn–Mn", "distance_Å": 5.43, "neighbours": 1, "spins": "opposed", "J_meV": -0.14}]}, "ground_state": {"method": "r²SCAN+rVV10", "program": "dft", "energy_above_hull_meV_per_atom": 156, "magnetic_order": "antiferromagnetic"}, "notes_on_the_results": {"notes": ["They are fitted to E = −Σ J e·e over pairs of unit vectors, so a positive J favours parallel spins. There are 6 couplings, out to 12.0 Å, which take in those of longer bonds. Of the couplings, 3 are too small to tell from none, and taken as none. The fit misses the energies by 0.06 meV per spin, where those energies span 1.3 meV per spin. So large a misfit could hide weak couplings that matter, so the results are rough.", "All of one atom's couplings add up to: Mn +1.24 meV. In such a sum each counts as positive where it favours this order. In the model, parallel spins lie 1.2 meV per spin above this order, with the structure held.", "In the model this order is stable against every small turn, so no spiral, canting or other order lies lower.", "In one direction its order has next to no stiffness, since its layers or chains are hardly coupled or since couplings cancel, and a lone layer or chain of such spins never quite orders. So the Monte Carlo's figure is only an estimate: the temperature at which the order spreads across the finite sample that was simulated, or across one of its layers. Whether and where the real crystal orders would depend on its anisotropy and on quantum fluctuations, which are left out.", "The magnons are from linear spin-wave theory without anisotropy. The long waves' speed in the slowest direction couldn't be settled.", "The remaining notes are on the crystal's structure and ground state.", "Its volume ends 6% smaller than in the measured structure from which it began. The calculation leaves out thermal and zero-point expansion."]}, "run_times": {"this_property": ["r²SCAN+rVV10 single point, 14 runs (spin-polarised): from 21 s (76 atoms, 18 k-points) to 45 s (152 atoms, 12 k-points) on 16 vCPUs (AMD EPYC), summing to 8.2 min.", "UppASD, classical Heisenberg Monte Carlo temperature scan with the model's ground state and spin waves (2 spins and 3 couplings per cell, supercells of some thousands of spins): 23 s on 16 vCPUs (AMD EPYC).", "Together these used 2.3 vCPU-hours."]}}